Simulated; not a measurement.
{"material": "amorphous Zn₆₀In₂₄W₁₆ oxide", "nominal_atomic_percent": {"In": 9.84, "O": 59.02, "W": 6.56, "Zn": 24.59}, "how_its_cells_were_made": "The learned potential PET-MAD-S 1.6 cooled 6 melts of about 102 atoms (starting temperature 2700 to 3300 K) at 59 to 72 K/ps, with its pressure corrected to DFT's, to 45% of their starting temperature, and then to 300 K in a few ps. VASP, in r²SCAN+rVV10 without spin, then relaxed each glass's atoms and volume at 0 K. Springs kept the hot anions from pairing. So fast a quench leaves more disorder than a real glass has, and the composition may really crystallise or unmix.", "cells": 6, "density": {"method": "The volume that VASP's r²SCAN+rVV10 gave after the learned potential's quench.", "known_error": "It was 4% from the measured density (root mean square) in 45 oxide glasses and dense films.", "g_per_cm3": 6.4}, "thermal_conductivity": {"method": "Calculated by the harmonic theory of Allen and Feldman, in r²SCAN+rVV10 without spin, by our plane-wave PAW DFT code. That relaxed each cell's atoms again at its volume, to 0.003 eV/Å, and found its force constants by perturbation theory, at 500 eV and Γ. They were interpolated to 4×4×4 wavevectors, with the long-ranged forces of the Born charges. A mode's diffusivity sums its couplings to the others by the heat flux, and we gave that sum's delta function a Gaussian's standard deviation of 0.91 to 0.98 meV, which is four spacings of the lower half of the modes. The modes have Bose–Einstein statistics, and the structure is frozen at every temperature. Anharmonicity, the long free paths of sound waves, any electrons' heat and a film's interfaces are left out.", "known_error": "It usually reads low, and it failed its check on films. For about 55 bulk oxide glasses at room temperature, it gave a median 0.8 of the measured value, and 0.65 to 1.1 for eight in ten. About a quarter of those were measured as diffusivities, which we multiplied by our own heat capacities. For 19 oxide and nitride films the median was 0.8 too, but that range was 0.5 to 1.6, and it predicted the changes between one laboratory's films no better than assuming none. In–Zn and In–Ga–Zn oxides read 0.45 to 0.75, and no oxide of Hf or Zr could be checked. Other temperatures are nearly unchecked, and the cold values can be much lower still, as Si₃N₄'s was at 100 K.", "numerical_tests": "In tests on three to fourteen oxide cells each, other k-points, a higher cutoff or HSE06 moved the value at 300 K by under 2%. Twice the atoms moved Al₂O₃'s by 2%, and SiO₂'s by −1 ± 8%. VASP's force constants, with our own sum, agreed within 3% in two cells.", "cautions": ["Some of these results are doubtful; see the notes after them."], "at_300_k_w_per_m_k": 0.706, "its_standard_error_over_the_cells": 0.02, "by_cell_at_300_k_w_per_m_k": {"1": 0.73, "2": 0.747, "3": 0.701, "4": 0.753, "5": 0.711, "6": 0.596}, "thermal_diffusivity_at_300_k_mm2_per_s": 0.276, "by_temperature_w_per_m_k": {"100 K": 0.415, "150 K": 0.534, "200 K": 0.614, "250 K": 0.668, "300 K": 0.706, "400 K": 0.752, "500 K": 0.778, "600 K": 0.793}, "notes_on_the_results": {"cautions": ["In cell 4, some interpolated modes away from Γ are imaginary, and are left out."]}}, "minimum_thermal_conductivity": {"method": "Cahill and Pohl's formula, for comparison, with the speeds of sound from Voigt's averages of VASP's r²SCAN+rVV10 elastic constants. For those a learned potential proposed how the ions follow a strain.", "known_error": "For about 75 oxides and nitrides, the value at 300 K was a median 1.0 times the measured one, and 0.7 to 1.6 for eight in ten. Such cells' Young's moduli average about a fifth under the measured ones, so the speeds are probably a tenth low.", "longitudinal_and_transverse_speeds_km_per_s": [4.54, 2.25], "at_300_k_w_per_m_k": 0.84, "at_high_temperature_w_per_m_k": 0.93}, "thermodynamics": {"method": "Our harmonic sums over the same r²SCAN+rVV10 modes of our DFT code, at constant volume.", "known_error": "They weren't checked against measurements. They leave out anharmonicity, expansion, the glass transition and the configurational entropy.", "heat_capacity_j_per_g_k": {"100 K": 0.19, "150 K": 0.268, "200 K": 0.326, "250 K": 0.369, "300 K": 0.4, "400 K": 0.439, "500 K": 0.461, "600 K": 0.475}, "vibrational_entropy_at_300_k_j_per_k_and_mole_of_atoms": 22.8, "zero_point_energy_mev_per_atom": 62.4}, "vibrations": {"method": "Our sums over the same harmonic r²SCAN+rVV10 modes and Allen–Feldman diffusivities of our DFT code, with the cells pooled. A participation ratio is 1 where all atoms share a mode's energy equally.", "known_error": "They weren't checked against measurements. In four cells of various glasses, VASP's wavenumbers agreed within about 5 cm⁻¹ (root mean square). So small a cell describes the lowest band poorly, and overstates a localised mode's participation ratio.", "columns": ["per cent of the modes", "their mean diffusivity in mm²/s", "per cent of the conductivity at 300 K", "their mean participation ratio at Γ", "per cent of the infrared intensity at Γ, by the Born charges of every cell"], "by_wavenumber_per_cm": {"0 to 50": [2.5, 0.653, 7.6, 0.22, 0.3], "50 to 100": [11.0, 0.391, 19.6, 0.29, 1.4], "100 to 150": [12.5, 0.34, 19.1, 0.34, 2.5], "150 to 200": [9.8, 0.316, 13.5, 0.38, 3.7], "200 to 250": [8.4, 0.254, 9.0, 0.38, 4.5], "250 to 300": [7.1, 0.18, 5.2, 0.33, 6.6], "300 to 350": [6.4, 0.199, 4.8, 0.29, 10.8], "350 to 400": [6.5, 0.216, 5.0, 0.26, 10.7], "400 to 450": [6.1, 0.205, 4.2, 0.24, 10.3], "450 to 500": [5.9, 0.196, 3.5, 0.21, 9.9], "500 to 550": [5.4, 0.192, 2.9, 0.18, 7.8], "550 to 600": [4.9, 0.168, 2.1, 0.14, 5.6], "600 to 650": [3.8, 0.155, 1.4, 0.12, 4.9], "650 to 700": [2.8, 0.153, 0.9, 0.09, 5.2], "700 to 750": [1.7, 0.161, 0.5, 0.08, 4.2], "750 to 800": [1.4, 0.168, 0.4, 0.07, 4.4], "800 to 850": [1.5, 0.141, 0.3, 0.06, 3.1], "850 to 900": [1.3, 0.055, 0.1, 0.05, 2.7], "900 to 950": [0.7, 0.014, 0.0, 0.03, 0.9], "950 to 1000": [0.6, 0.009, 0.0, 0.03, 0.6]}}, "dielectric_response": {"method": "Perturbation theory in r²SCAN+rVV10 by our DFT code, on a shifted 2×2×2 mesh, with the ions' part from the harmonic modes at Γ. One soft mode can dominate that part in a cell, so these are medians over every cell.", "known_error": "These weren't themselves checked against measurements. In 356 oxide cells both constants were a median 2% above those of a method in VASP, whose static constant erred by about 25% against measured oxides. That one was 1.6 to 1.8 times too high for five of nine films with much La or Zr, and only 0.4 to 0.6 of the four highest measured constants, those of Nb₂O₅, SrTa₂O₆, LaLuO₃ and a bismuth borate.", "electronic_dielectric_constant": 4.3, "static_dielectric_constant": 17.5, "mean_born_charges_e": {"In": 3.35, "O": -2.15, "W": 5.95, "Zn": 2.21}}, "run_times": ["r²SCAN+rVV10 relaxation, perturbation theory with a field and Allen–Feldman sums in our DFT code, 6 runs (99 to 103 atoms): 573 to 746 s each on 16 vCPUs (AMD EPYC, Intel Xeon)."]}